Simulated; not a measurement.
{"series": "Loss of OH from M(OH)3 as a radical, in the gas", "what_changes": "the central atom, M", "about": "These values are gathered from the members' own records, and the series may have further members that aren't given here. A pair of members is compared in the methods that have both. The methods disagree on it if two put it in opposite orders, each by more than any stated margin, and it's otherwise too close to tell if one is within that margin. Signs are counted likewise. A percentage is null where the mean size is within the margin. Agreement between methods doesn't show that they're right.", "quantities": [{"quantity": "the reaction's enthalpy at 298 K, in kJ/mol", "methods_and_checks": [{"for": ["Sc(OH)3", "Y(OH)3", "La(OH)3", "Lu(OH)3", "Ti(OH)3", "Zr(OH)3", "Hf(OH)3", "Ta(OH)3"], "about": "Single points, in Gaussian bases, on PBE0-D3(BJ) structures, with shared vibrational and spin–orbit terms. CCSD(T) is in a triple-zeta basis, with MP2's correction to quadruple zeta. A member may never have been made. The check that follows covers only the members that are marked as within it. On 30 measured transition metals' bond enthalpies (nearly all to F, Cl or methyl, and none of them to Zr or Hf), ωB97M-V is off by a mean of 18 kJ/mol (4.8%), and passes the marks that were set beforehand."}, {"for": ["B(OH)3", "Al(OH)3", "Ga(OH)3", "In(OH)3", "Si(OH)3", "Ge(OH)3", "Sn(OH)3", "Pb(OH)3", "P(OH)3", "As(OH)3", "Sb(OH)3", "Bi(OH)3"], "about": "Single points, in Gaussian bases, on PBE0-D3(BJ) structures, with shared vibrational and spin–orbit terms. CCSD(T) is in a triple-zeta basis, with MP2's correction to quadruple zeta. A member may never have been made. The check that follows covers only the members that are marked as within it. On 36 measured main-group bond enthalpies (nearly all to H, halogens or alkyls, and none of them to Ga or In), ωB97M-V is off by a mean of 10 kJ/mol (3.1%), and passes the marks that were set beforehand."}], "members": [{"member": "Sc(OH)3", "ωB97M-V": 527.0, "PBE0-D3(BJ)": 509.6, "r²SCAN-D4": 515.9, "ωB97M(2)": 522.3, "CCSD(T)": 536.8}, {"member": "Y(OH)3", "ωB97M-V": 522.3, "PBE0-D3(BJ)": 496.7, "r²SCAN-D4": 501.3, "ωB97M(2)": 509.9, "CCSD(T)": 516.8}, {"member": "La(OH)3", "ωB97M-V": 513.5, "PBE0-D3(BJ)": 488.2, "r²SCAN-D4": 492.9, "ωB97M(2)": 500.9, "CCSD(T)": 502.0}, {"member": "Lu(OH)3", "ωB97M-V": 505.2, "PBE0-D3(BJ)": 479.6, "r²SCAN-D4": 487.8, "ωB97M(2)": 489.4, "CCSD(T)": 499.2}, {"member": "Ti(OH)3", "ωB97M-V": 490.8, "PBE0-D3(BJ)": 482.0, "r²SCAN-D4": 496.4, "ωB97M(2)": 494.8, "CCSD(T)": 503.2}, {"member": "Zr(OH)3", "note": "In ωB97M-V, Zr(OH)2 is a mixture of spins (⟨S²⟩ is 0.60, against 0.00 for a pure singlet), and its energy isn't corrected for that. The methods disagree on the spin of Zr(OH)2: the triplet is lower in PBE0-D3(BJ) and r²SCAN-D4 and ωB97M(2). Every value is for the singlet.", "ωB97M-V": 551.5, "PBE0-D3(BJ)": 544.6, "r²SCAN-D4": 547.5, "ωB97M(2)": 559.0, "CCSD(T)": 551.3}, {"member": "Hf(OH)3", "ωB97M-V": 510.0, "PBE0-D3(BJ)": 521.4, "r²SCAN-D4": 541.4, "ωB97M(2)": 518.5, "CCSD(T)": 515.3}, {"member": "Ta(OH)3", "note": "In ωB97M-V, Ta(OH)2 is a mixture of spins (⟨S²⟩ is 0.87, against 0.75 for a pure doublet), and its energy isn't corrected for that. The methods disagree on the spin of Ta(OH)2: the quartet is lower in PBE0-D3(BJ) and r²SCAN-D4. Every value is for the doublet.", "ωB97M-V": 509.1, "PBE0-D3(BJ)": 505.3, "r²SCAN-D4": 502.2, "ωB97M(2)": 520.1, "CCSD(T)": 517.5}, {"member": "B(OH)3", "ωB97M-V": 617.7, "PBE0-D3(BJ)": 596.8, "r²SCAN-D4": 589.1, "ωB97M(2)": 615.5, "CCSD(T)": 613.5}, {"member": "Al(OH)3", "ωB97M-V": 542.5, "PBE0-D3(BJ)": 513.7, "r²SCAN-D4": 516.2, "ωB97M(2)": 536.5, "CCSD(T)": 540.9}, {"member": "Ga(OH)3", "ωB97M-V": 419.9, "PBE0-D3(BJ)": 408.4, "r²SCAN-D4": 405.2, "ωB97M(2)": 428.3, "CCSD(T)": 433.2}, {"member": "In(OH)3", "ωB97M-V": 345.8, "PBE0-D3(BJ)": 329.1, "r²SCAN-D4": 326.3, "ωB97M(2)": 350.6, "CCSD(T)": 349.4}, {"member": "Si(OH)3", "ωB97M-V": 314.1, "PBE0-D3(BJ)": 335.6, "r²SCAN-D4": 351.0, "ωB97M(2)": 322.1, "CCSD(T)": 328.1}, {"member": "Ge(OH)3", "ωB97M-V": 195.0, "PBE0-D3(BJ)": 204.0, "r²SCAN-D4": 212.5, "ωB97M(2)": 199.5, "CCSD(T)": 193.2}, {"member": "Sn(OH)3", "ωB97M-V": 174.8, "PBE0-D3(BJ)": 176.3, "r²SCAN-D4": 186.3, "ωB97M(2)": 174.3, "CCSD(T)": 165.7}, {"member": "Pb(OH)3", "ωB97M-V": 86.9, "PBE0-D3(BJ)": 93.3, "r²SCAN-D4": 107.4, "ωB97M(2)": 86.6, "CCSD(T)": 77.7}, {"member": "P(OH)3", "ωB97M-V": 443.2, "PBE0-D3(BJ)": 424.5, "r²SCAN-D4": 423.0, "ωB97M(2)": 444.5, "CCSD(T)": 440.1}, {"member": "As(OH)3", "ωB97M-V": 381.3, "PBE0-D3(BJ)": 371.2, "r²SCAN-D4": 372.0, "ωB97M(2)": 388.8, "CCSD(T)": 381.2}, {"member": "Sb(OH)3", "ωB97M-V": 376.5, "PBE0-D3(BJ)": 366.4, "r²SCAN-D4": 370.4, "ωB97M(2)": 383.7, "CCSD(T)": 377.6}, {"member": "Bi(OH)3", "ωB97M-V": 328.4, "PBE0-D3(BJ)": 322.4, "r²SCAN-D4": 327.0, "ωB97M(2)": 336.3, "CCSD(T)": 331.5}], "agreement": {"margin": 4.0, "all methods": {"on_each_member's_sign": {"agree": 20, "disagree": 0}, "on_each_pair's_order": {"agree": 173, "disagree": 8, "too_close_to_tell": 9}}, "PBE0-D3(BJ) against ωB97M-V": {"on_each_member's_sign": {"agree": 20, "disagree": 0}, "on_each_pair's_order": {"agree": 179, "disagree": 7, "too_close_to_tell": 4}, "mean_difference": -9.32, "mean_absolute_difference_as_percent_of_the_mean_size": 3.4, "mean_absolute_difference_in_changes_between_members_as_percent_of_their_mean_size": 10.1}, "r²SCAN-D4 against ωB97M-V": {"on_each_member's_sign": {"agree": 20, "disagree": 0}, "on_each_pair's_order": {"agree": 175, "disagree": 7, "too_close_to_tell": 8}, "mean_difference": -4.19, "mean_absolute_difference_as_percent_of_the_mean_size": 4.0, "mean_absolute_difference_in_changes_between_members_as_percent_of_their_mean_size": 13.7}, "ωB97M(2) against ωB97M-V": {"on_each_member's_sign": {"agree": 20, "disagree": 0}, "on_each_pair's_order": {"agree": 181, "disagree": 4, "too_close_to_tell": 5}, "mean_difference": 1.3, "mean_absolute_difference_as_percent_of_the_mean_size": 1.6, "mean_absolute_difference_in_changes_between_members_as_percent_of_their_mean_size": 5.6}, "CCSD(T) against ωB97M-V": {"on_each_member's_sign": {"agree": 20, "disagree": 0}, "on_each_pair's_order": {"agree": 179, "disagree": 1, "too_close_to_tell": 10}, "mean_difference": 0.935, "mean_absolute_difference_as_percent_of_the_mean_size": 1.5, "mean_absolute_difference_in_changes_between_members_as_percent_of_their_mean_size": 5.7}}}, {"quantity": "the length of the bond that breaks, in Å", "methods_and_checks": ["Relaxed in PBE0-D3(BJ), in the DFT code. On 33 measured gas-phase bond lengths, PBE0-D3(BJ) is off by a mean of 0.009 Å (0.5%), and passes the marks that were set beforehand."], "members": [{"member": "Sc(OH)3", "PBE0-D3(BJ)": 1.875}, {"member": "Y(OH)3", "PBE0-D3(BJ)": 2.023}, {"member": "La(OH)3", "PBE0-D3(BJ)": 2.148}, {"member": "Lu(OH)3", "PBE0-D3(BJ)": 1.988}, {"member": "Ti(OH)3", "PBE0-D3(BJ)": 1.805}, {"member": "Zr(OH)3", "PBE0-D3(BJ)": 1.923}, {"member": "Hf(OH)3", "PBE0-D3(BJ)": 1.916}, {"member": "Ta(OH)3", "PBE0-D3(BJ)": 1.855}, {"member": "B(OH)3", "PBE0-D3(BJ)": 1.366}, {"member": "Al(OH)3", "PBE0-D3(BJ)": 1.688}, {"member": "Ga(OH)3", "PBE0-D3(BJ)": 1.766}, {"member": "In(OH)3", "PBE0-D3(BJ)": 1.974}, {"member": "Si(OH)3", "PBE0-D3(BJ)": 1.64}, {"member": "Ge(OH)3", "PBE0-D3(BJ)": 1.775}, {"member": "Sn(OH)3", "PBE0-D3(BJ)": 1.972}, {"member": "Pb(OH)3", "PBE0-D3(BJ)": 2.096}, {"member": "P(OH)3", "PBE0-D3(BJ)": 1.645}, {"member": "As(OH)3", "PBE0-D3(BJ)": 1.794}, {"member": "Sb(OH)3", "PBE0-D3(BJ)": 1.962}, {"member": "Bi(OH)3", "PBE0-D3(BJ)": 2.054}]}]}